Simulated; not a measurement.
{"formula": "C4H6CoO6", "space_group": "P2_1/c", "property": "magnetic ground state among collinear orders", "method": {"name": "r²SCAN+U+rVV10 (U = 2.3 eV on Co)", "program": "dft", "known_error": "On oxides and halides with a U in our tests, it told rightly whether a magnet has a net moment or is an antiferromagnet in 158 of 184, missed measured ordered moments by 0.3 μB on average, and gave an order to 10 of 11 that really have none. Its competing phases and elements may have used one too. Put on one zero, their energies agreed within 0.13 meV per atom in nine of ten, but about one magnetic run in fifty ended in another state."}, "notes": ["The moments are spins alone, and a site's is that within a sphere whose radius is about 0.4 of its atom's shortest bond.", "In our tests on oxides, the gap in r²SCAN with a U missed measured ones by 0.5 eV on average, and was about as often too wide as too narrow."], "caution": "Some of these results are doubtful; see the notes after them.", "values": {"magnetic_order": "antiferromagnetic", "kind_of_order_is_decided_in_this_method": true, "net_moment_μB_per_formula_unit": 0.0, "site_moments_μB": {"Co": [2.61, -2.61]}, "list_of_orders": [{"order": "spins opposed in all of the Co–Co pairs at 5.04 Å, all at 5.70 Å and none at 6.82 Å", "energy_meV_per_magnetic_atom": -6.6}, {"order": "the ground state's order (spins opposed in none of the Co–Co pairs at 5.04 Å, all at 5.70 Å and none at 6.82 Å)", "energy_meV_per_magnetic_atom": -6.5}, {"order": "spins opposed in all of the Co–Co pairs at 5.04 Å, half at 5.70 Å and all at 6.82 Å", "energy_meV_per_magnetic_atom": -3.4}, {"order": "spins opposed in all of the Co–Co pairs at 5.04 Å, half at 5.70 Å and none at 6.82 Å", "energy_meV_per_magnetic_atom": -3.4}, {"order": "parallel spins", "energy_meV_per_magnetic_atom": 0}]}, "structure": {"cell": {"a": 5.045, "b": 6.822, "c": 9.13, "beta": 109.6}, "sites": [["Co", "2a", 0, 0, 0], ["H", "4e", 0.2199, -0.0061, 0.4122], ["H", "4e", 0.3447, 0.1882, 0.3231], ["H", "4e", 0.473, 0.2032, 0.0675], ["C", "4e", 0.0966, 0.6957, 0.2144], ["C", "4e", 0.203, 0.1512, 0.3871], ["O", "4e", 0.1959, 0.6125, 0.3453], ["O", "4e", 0.2386, 0.6855, 0.6655], ["O", "4e", 0.2709, 0.2401, 0.0282]], "relaxed_in": "r²SCAN+U+rVV10 (U = 2.3 eV on Co)", "starting_structure": "a measured one from the Crystallography Open Database"}, "ground_state": {"method": "r²SCAN+U+rVV10", "program": "dft", "energy_above_hull_meV_per_atom": 152}, "notes_on_the_results": {"notes": ["By their coarse meshes of k-points, the list's energies can be several meV off.", "The crystal's relaxation moved far from the starting structure.", "Its volume ends 13% smaller and its cell's b ends 13% shorter than in the measured structure from which it began. The calculation leaves out thermal and zero-point expansion.", "Spins are parallel out to 5.04 Å, and opposed in all of the Co–Co pairs at 5.70 Å and in all at 6.52 Å. The spins form alternating (001) layers, 4.3 Å apart.", "This is the lowest state found from 14 collinear starts. The list's distances and energies, per Co, are from rougher runs with fewer k-points, on the structure relaxed from parallel spins. With the two compared states relaxed and with the full k-points, this state lies 6.5 meV per Co below parallel spins. The order that is lowest in the list has no final run to set against this one, so the pattern of the opposed spins is in doubt. The list leaves out further states, from −3.3 up.", "The electrons with a U may settle in several states, and this is the lowest that a search found in this cell."]}}